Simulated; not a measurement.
{"series": "Loss of NEtMe from MH2(NEtMe) as a radical, in the gas", "what_changes": "the central atom, M", "about": "These values are gathered from the members' own records, and the series may have further members that aren't given here. A pair of members is compared in the methods that have both. The methods disagree on it if two put it in opposite orders, each by more than any stated margin, and it's otherwise too close to tell if one is within that margin. Signs are counted likewise. A percentage is null where the mean size is within the margin. Agreement between methods doesn't show that they're right.", "quantities": [{"quantity": "the reaction's enthalpy at 298 K, in kJ/mol", "methods_and_checks": ["Single points, in Gaussian bases, on PBE0-D3(BJ) structures, with shared vibrational and spin–orbit terms. CCSD(T) is in a triple-zeta basis, with MP2's correction to quadruple zeta. A member may never have been made. The check that follows covers only the members that are marked as within it. On 36 measured main-group bond enthalpies (nearly all to H, halogens or alkyls, and none of them to Ga or In), ωB97M-V is off by a mean of 10 kJ/mol (3.1%), and passes the marks that were set beforehand."], "members": [{"member": "BH2(NEtMe)", "ωB97M-V": 555.4, "PBE0-D3(BJ)": 538.0, "r²SCAN-D4": 519.1, "ωB97M(2)": 557.7, "CCSD(T)": 550.7}, {"member": "AlH2(NEtMe)", "ωB97M-V": 401.5, "PBE0-D3(BJ)": 374.6, "r²SCAN-D4": 367.2, "ωB97M(2)": 403.0, "CCSD(T)": 400.8}, {"member": "GaH2(NEtMe)", "ωB97M-V": 331.5, "PBE0-D3(BJ)": 320.9, "r²SCAN-D4": 313.3, "ωB97M(2)": 345.4, "CCSD(T)": 348.3}, {"member": "InH2(NEtMe)", "ωB97M-V": 264.7, "PBE0-D3(BJ)": 251.2, "r²SCAN-D4": 241.8, "ωB97M(2)": 274.4, "CCSD(T)": 273.8}, {"member": "PH2(NEtMe)", "ωB97M-V": 278.3, "PBE0-D3(BJ)": 263.1, "r²SCAN-D4": 244.0, "ωB97M(2)": 282.2, "CCSD(T)": 273.9}, {"member": "AsH2(NEtMe)", "ωB97M-V": 218.1, "PBE0-D3(BJ)": 212.2, "r²SCAN-D4": 196.9, "ωB97M(2)": 230.7, "CCSD(T)": 224.7}, {"member": "SbH2(NEtMe)", "ωB97M-V": 197.7, "PBE0-D3(BJ)": 191.2, "r²SCAN-D4": 177.1, "ωB97M(2)": 209.3, "CCSD(T)": 205.6}, {"member": "BiH2(NEtMe)", "ωB97M-V": 158.4, "PBE0-D3(BJ)": 154.8, "r²SCAN-D4": 143.0, "ωB97M(2)": 170.8, "CCSD(T)": 170.1}], "agreement": {"margin": 4.0, "all methods": {"on_each_member's_sign": {"agree": 8, "disagree": 0}, "on_each_pair's_order": {"agree": 27, "disagree": 0, "too_close_to_tell": 1}}, "PBE0-D3(BJ) against ωB97M-V": {"on_each_member's_sign": {"agree": 8, "disagree": 0}, "on_each_pair's_order": {"agree": 28, "disagree": 0}, "mean_difference": -12.4, "mean_absolute_difference_as_percent_of_the_mean_size": 4.1, "mean_absolute_difference_in_changes_between_members_as_percent_of_their_mean_size": 6.0}, "r²SCAN-D4 against ωB97M-V": {"on_each_member's_sign": {"agree": 8, "disagree": 0}, "on_each_pair's_order": {"agree": 27, "disagree": 0, "too_close_to_tell": 1}, "mean_difference": -25.4, "mean_absolute_difference_as_percent_of_the_mean_size": 8.4, "mean_absolute_difference_in_changes_between_members_as_percent_of_their_mean_size": 6.5}, "ωB97M(2) against ωB97M-V": {"on_each_member's_sign": {"agree": 8, "disagree": 0}, "on_each_pair's_order": {"agree": 28, "disagree": 0}, "mean_difference": 8.49, "mean_absolute_difference_as_percent_of_the_mean_size": 2.8, "mean_absolute_difference_in_changes_between_members_as_percent_of_their_mean_size": 4.0}, "CCSD(T) against ωB97M-V": {"on_each_member's_sign": {"agree": 8, "disagree": 0}, "on_each_pair's_order": {"agree": 27, "disagree": 0, "too_close_to_tell": 1}, "mean_difference": 5.29, "mean_absolute_difference_as_percent_of_the_mean_size": 2.6, "mean_absolute_difference_in_changes_between_members_as_percent_of_their_mean_size": 6.3}}}, {"quantity": "the length of the bond that breaks, in Å", "methods_and_checks": ["Relaxed in PBE0-D3(BJ), in the DFT code. On 33 measured gas-phase bond lengths, PBE0-D3(BJ) is off by a mean of 0.009 Å (0.5%), and passes the marks that were set beforehand."], "members": [{"member": "BH2(NEtMe)", "PBE0-D3(BJ)": 1.384}, {"member": "AlH2(NEtMe)", "PBE0-D3(BJ)": 1.771}, {"member": "GaH2(NEtMe)", "PBE0-D3(BJ)": 1.811}, {"member": "InH2(NEtMe)", "PBE0-D3(BJ)": 2.025}, {"member": "PH2(NEtMe)", "PBE0-D3(BJ)": 1.697}, {"member": "AsH2(NEtMe)", "PBE0-D3(BJ)": 1.846}, {"member": "SbH2(NEtMe)", "PBE0-D3(BJ)": 2.03}, {"member": "BiH2(NEtMe)", "PBE0-D3(BJ)": 2.153}]}]}